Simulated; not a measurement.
{"formula": "Cs4CaCd3Cl12", "space_group": "Im-3m", "property": "spin–orbit splittings at the band edges", "method": {"name": "r²SCAN with spin–orbit coupling", "program": "dft", "known_error": "In our tests on 11 semiconductors with no atom heavier than tellurium, r²SCAN's split-off energies were typically 5% under the measured ones (in Carrier and Wei, arXiv:cond-mat/0403409), while its gaps are usually too narrow, and its spin splittings have had only one test against measurement (Sakano et al., arXiv:1205.3005)."}, "notes": ["The bands, and so the gap, were made self-consistent with spin–orbit coupling, with no atom moved.", "The crystal has an inversion, which with time reversal keeps every level twofold, so no band's spins are split.", "The remaining notes are on the crystal's structure and ground state.", "The gap of a halide in r²SCAN+rVV10 is typically 25 to 35% too narrow, by our tests."], "values": {"r²SCAN_gap_without_the_coupling_eV": 3.43, "r²SCAN_gap_with_the_coupling_eV": 3.43, "valence_top_at": "Γ", "conduction_bottom_at": "Γ", "valence_spin_splitting_meV": 0, "valence_spin_splitting_coefficient_α_eV_Å": 0, "conduction_spin_splitting_meV": 0, "conduction_spin_splitting_coefficient_α_eV_Å": 0}, "structure": {"cell": {"a": 10.507}, "sites": [["Cs", "8c", 0.25, 0.25, 0.25], ["Ca", "2a", 0, 0, 0], ["Cd", "6b", 0, 0.5, 0.5], ["Cl", "12d", 0.25, 0, 0.5], ["Cl", "12e", 0.2542, 0, 0]], "relaxed_in": "r²SCAN+rVV10", "starting_structure": "a calculated one from the Alexandria database"}, "ground_state": {"method": "r²SCAN+rVV10", "program": "dft", "energy_above_hull_meV_per_atom": 0, "magnetic_order": "none"}, "notes_on_the_results": {"notes": ["Without the coupling, neither edge is a threefold level that lies clear of the other bands, so no split-off energy is given."]}, "run_times": {"this_property": ["r²SCAN single point, 2 runs (20 atoms): 17 s (3×3×3 k-mesh) and 27 s (4×4×4 k-mesh) on 4 vCPUs (Intel Xeon).", "r²SCAN single point with band energies (20 atoms, 3×3×3 k-mesh, bands at 22 k-points): 19 s on 16 vCPUs (Intel Xeon).", "r²SCAN single point with band energies (20 atoms, 3×3×3 k-mesh, bands at 2 k-points): 21 s on 4 vCPUs (Intel Xeon).", "r²SCAN+SOC single point with band energies (20 atoms, 3×3×3 k-mesh, with a search for the band edges over many further k-points): 20 s on 16 vCPUs (Intel Xeon).", "Together these used 15 vCPU-minutes."]}}